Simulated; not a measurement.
{"formula": "C32H30Fe2N4O2", "space_group": "P-1", "property": "relaxed structure and formation energy", "method": {"name": "r²SCAN+rVV10", "program": "dft", "known_error": "On molecular and organic crystals with hydrogen in our tests, none with a Hubbard U, it put 14 formation energies 0.1 eV per atom below their measured enthalpies, and made volumes 5% too small, on average. Its competing phases and elements may have used any of our builds. Put on one zero, their energies agreed within 0.13 meV per atom in nine of ten, but about one magnetic run in fifty ended in another state."}, "notes": ["The hull is built from a list of measured and predicted phases of these elements, in the same method. Most of those were relaxed by a learned potential and then loosely by DFT, which in a few left the potential's cell as it was.", "In our tests the cohesive energies of 22 transition metals missed by 0.4 eV per atom on average, and a compound carries its elements' errors in proportion.", "The formation energy leaves out zero-point energy, which matters with so much hydrogen.", "The cohesive energy is relative to free atoms, and not to free molecules.", "An organic compound can lie far above the hull and still keep, since its bonds change only over high barriers.", "The groups are judged by their atoms' distances, and leave out bonds to metals.", "A label such as N1 counts that element's sites, in the structure's order.", "The formation energy is relative to N₂ molecules, H₂ molecules, ferromagnetic bcc Fe, graphite and O₂ molecules.", "Our list of phases has no other structure of this formula, so none was compared.", "In a crystal of molecules, the gap in r²SCAN+rVV10 was typically 35 to 45% narrower than by G₀W₀ in our tests."], "caution": "Some of these results are doubtful; see the notes after them.", "values": {"formation_energy_eV_per_atom": -0.037, "energy_above_hull_meV_per_atom": 214, "cohesive_energy_eV_per_atom": 5.06, "band_gap_eV": 2.59, "gap_is_direct": false, "least_direct_gap_eV": 2.61, "density_g_per_cm3": 1.67, "volume_Å3_per_atom": 8.71, "magnetic_order": "none", "covalent_groups_of_non_metals_per_formula_unit": {"C22H20N4O2": 1, "C5H5": 2}, "dimensions_of_bonding": 0, "is_polar": false, "nearest_neighbours_Å": {"H–C": 1.08, "C–O": 1.21, "N–C": 1.33, "N–N": 1.36, "C–C": 1.37, "Fe–C": 2.02}, "neighbours": {"N1": "1 C at 1.33 Å and 1 N at 1.36 Å (C–N–N 105°)", "N2": "1 N at 1.36 Å and 2 C at 1.38 and 1.40 Å", "H1, H2, H3, H4, H5, H6, H7, H8, H9, H10, H11, H12, H13, H14 and H15": "1 C at 1.08 to 1.09 Å", "Fe": "10 C (1 at 2.02, 3 at 2.03 and 6 at 2.04 Å)", "C1": "2 H at 1.09 Å (105° apart) and 2 C at 1.50 and 1.51 Å (C–C–C 111°)", "C2 and C12": "1 N at 1.33 to 1.38 Å and 2 C at 1.37 to 1.48 Å", "C3, C4, C5, C8, C10, C11, C13, C14 and C15": "1 H at 1.08 Å, 2 C at 1.42 to 1.43 Å (C–C–C 108°) and 1 Fe at 2.02 to 2.04 Å", "C6": "3 C (2 at 1.43 and 1 at 1.45 Å) and 1 Fe at 2.04 Å", "C7": "1 O at 1.21 Å, 1 N at 1.40 Å and 1 C at 1.50 Å", "C9": "1 H at 1.08 Å and 2 C at 1.37 and 1.42 Å (C–C–C 106°)", "C16": "3 H at 1.09 Å and 1 C at 1.48 Å", "O": "1 C at 1.21 Å"}, "lowest_mixture_of_other_formulas": [{"formula": "C", "share_of_atoms": 0.392}, {"formula": "CH4", "space_group": "I-43m", "share_of_atoms": 0.325, "formation_energy_eV_per_atom": -0.258, "structure_is_from": "the Materials Project"}, {"formula": "NH3", "space_group": "P2_13", "share_of_atoms": 0.225, "formation_energy_eV_per_atom": -0.365, "structure_is_from": "the Materials Project"}, {"formula": "Fe3O4", "space_group": "Fd-3m", "share_of_atoms": 0.05, "formation_energy_eV_per_atom": -1.677, "structure_is_from": "the Materials Project"}, {"formula": "Fe8N", "space_group": "I4/mmm", "share_of_atoms": 0.008, "formation_energy_eV_per_atom": -0.074, "structure_is_from": "the Materials Project"}], "energy_above_that_mixture_meV_per_atom": 214}, "structure": {"cell": {"a": 6.981, "b": 9.975, "c": 10.367, "alpha": 63.28, "beta": 76.28, "gamma": 72.23}, "sites": [["N", "2i", -0.0022, 0.1283, 0.1284], ["N", "2i", 0.1845, 0.8638, 0.7873], ["H", "2i", 0.0488, 0.7226, 0.3205], ["H", "2i", 0.0555, 0.4626, 0.1148], ["H", "2i", 0.0819, 0.9156, 0.3983], ["H", "2i", 0.0585, 0.3764, 0.4011], ["H", "2i", 0.1105, 0.0977, 0.3561], ["H", "2i", 0.3303, 0.6064, 0.4721], ["H", "2i", 0.3436, 0.7312, 0.1009], ["H", "2i", 0.3332, 0.4693, 0.9343], ["H", "2i", 0.331, 0.249, 0.5334], ["H", "2i", 0.3415, 0.2351, 0.1188], ["H", "2i", 0.3864, 0.1115, 0.9879], ["H", "2i", 0.4036, 0.8514, 0.2764], ["H", "2i", 0.3937, 0.3028, 0.2361], ["H", "2i", 0.419, 0.105, 0.293], ["H", "2i", 0.569, 0.5099, 0.6795], ["Fe", "2i", 0.24, 0.3727, 0.7443], ["C", "2i", 0.0109, 0.0188, 0.4198], ["C", "2i", 0.0484, 0.8171, 1.0057], ["C", "2i", 0.0737, 0.5914, 0.6527], ["C", "2i", 0.0752, 0.5463, 0.8042], ["C", "2i", 0.0926, 0.2375, 0.7252], ["C", "2i", 0.1122, 0.1899, 0.8751], ["C", "2i", 0.1912, 0.9117, 0.637], ["C", "2i", 0.2784, 0.5807, 0.5856], ["C", "2i", 0.2618, 0.7747, 0.0086], ["C", "2i", 0.2805, 0.508, 0.8307], ["C", "2i", 0.2911, 0.2245, 0.6477], ["C", "2i", 0.3459, 0.8058, 0.8674], ["C", "2i", 0.3238, 0.1505, 0.8881], ["C", "2i", 0.4058, 0.5291, 0.6957], ["C", "2i", 0.4335, 0.1709, 0.7487], ["C", "2i", 0.4397, 0.2103, 0.198], ["O", "2i", 0.3511, 0.8963, 0.5618]], "relaxed_in": "r²SCAN+rVV10", "before_relaxation": {"source": "a measured one from the Crystallography Open Database", "space_group": "P-1", "cell": {"a": 7.252, "b": 10.38, "c": 10.77, "alpha": 61.26, "beta": 74.44, "gamma": 70.02}, "sites": [["N", "2i", 0.0135, 0.1221, 0.135], ["N", "2i", 0.1695, 0.8647, 0.7839], ["H", "2i", 0.0073, 0.7725, 0.2878], ["H", "2i", 0.0597, 0.4703, 0.1293], ["H", "2i", 0.0865, 0.9326, 0.4045], ["H", "2i", 0.0898, 0.4086, 0.3856], ["H", "2i", 0.0925, 0.0959, 0.3715], ["H", "2i", 0.2509, 0.5965, 0.4702], ["H", "2i", 0.2964, 0.7397, 0.0803], ["H", "2i", 0.3037, 0.4995, 0.8834], ["H", "2i", 0.3388, 0.2225, 0.5684], ["H", "2i", 0.3842, 0.2578, 0.12], ["H", "2i", 0.3894, 0.1379, 0.976], ["H", "2i", 0.4164, 0.8347, 0.2691], ["H", "2i", 0.4311, 0.2933, 0.2325], ["H", "2i", 0.4386, 0.1262, 0.2689], ["H", "2i", 0.4919, 0.5395, 0.6365], ["Fe", "2i", 0.225, 0.3688, 0.7408], ["C", "2i", 0.0145, 0.0215, 0.4215], ["C", "2i", 0.0273, 0.8244, 0.996], ["C", "2i", 0.0317, 0.5737, 0.6501], ["C", "2i", 0.0485, 0.5389, 0.792], ["C", "2i", 0.1149, 0.209, 0.7474], ["C", "2i", 0.1337, 0.1796, 0.8882], ["C", "2i", 0.1806, 0.9137, 0.6354], ["C", "2i", 0.2176, 0.5764, 0.5712], ["C", "2i", 0.2334, 0.7793, 0.0001], ["C", "2i", 0.2482, 0.5223, 0.7994], ["C", "2i", 0.3063, 0.2051, 0.6687], ["C", "2i", 0.3221, 0.8047, 0.8653], ["C", "2i", 0.3333, 0.159, 0.8929], ["C", "2i", 0.3499, 0.5458, 0.6635], ["C", "2i", 0.4411, 0.174, 0.7577], ["C", "2i", 0.4637, 0.2204, 0.1944], ["O", "2i", 0.3389, 0.9013, 0.5636]]}}, "measured": ["Measured at 295 K: a = 7.252 Å, b = 10.380 Å, c = 10.770 Å, α = 61.26°, β = 74.44° and γ = 70.02° (Acta Crystallographica E, 2006; COD 2211133). The relaxed volume is 8.0% smaller. In the measured cell, the relaxed fractional coordinates put the farthest atom 0.71 Å from its measured place."], "notes_on_the_results": {"notes": ["DFT reaches this structure both by itself and after a learned potential has taken the relaxation's first steps. No distortion of lower symmetry was looked for, except any that an order of spins or orbitals brings, so the crystal may be unstable against one.", "The crystal's relaxation moved far from the starting structure.", "Its volume ends 8% smaller than in the measured structure from which it began. The calculation leaves out thermal and zero-point expansion.", "The strongest bonds, judged by their lengths, form separate Fe₂C₃₂O₂N₄H₃₀ groups, and the shortest contact between those is H–H at 2.11 Å. Between atoms other than H it is O–O at 3.04 Å.", "No moments survive from a start with parallel spins.", "The band gap is indirect, from the zone-boundary point k = (0.5, 0.5, 0) to a point near k = (0, 0.33, 0.08). The least direct gap lies at a point near k = (0.04, 0.35, 0.63). Here k is in the reciprocal axes of the conventional cell."]}, "run_times": {"relaxation_and_ground_state": ["The learned potential PET-OMat, first guess at the structure, which DFT may not use (70 atoms): 27 s on 4 vCPUs (Intel Xeon).", "r²SCAN+rVV10 single point, 2 runs (70 atoms, spin-polarised): 26 s (24 k-points) and 46 s (12 k-points) on 16 vCPUs.", "r²SCAN+rVV10 relaxation, 4 runs (70 atoms): from 16 s (24 k-points, 2 steps) to 38 s (12 k-points, 16 steps) on 16 vCPUs (AMD EPYC), summing to 1.9 min.", "r²SCAN+rVV10 single point with band energies, 2 runs (70 atoms, 24 k-points): 20 s (bands at 52 k-points) and 34 s (bands at 78 k-points) on 16 vCPUs (AMD EPYC).", "Together these used 65 vCPU-minutes."]}}